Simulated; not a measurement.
{"kind": "the pinning of a ferroelectric domain wall by a point defect", "material": "HfO₂", "phase": "the polar orthorhombic phase (Pca2₁), with its long axis a, its polar and spacer layers of oxygen stacked along b, and its polar axis c. Its non-polar parent is taken as the cubic fluorite", "condition": "a bulk crystal strained across its polar axis, by +1% in both directions, with c relaxed, as in a film", "wall": "180° wall on (010), with the tetragonal pattern reversed and the polar layers in register, which is locally Pbca", "domains": "B is A under the operation (a,b,−c) about a cation's site of the cubic fluorite. The tetragonal pattern is the oxygen columns' alternating shift along a.", "route": "As the wall moves, the threefold oxygens pass through the cations' plane, into the next tetrahedron along c. A layer that is half switched shears towards the monoclinic phase, and isn't counted as a form of this wall.", "defect": "La in place of Hf, with a charge of −1", "site": "at (0, 0, 0) of the non-polar parent's cell", "method": "Plane-wave PAW DFT at 0 K, with no applied field and no zero-point energy, in our DFT code, whose builds are named with the runs below. The main method is r²SCAN+rVV10, on whose forces the structures were relaxed. The periodic cell has 168 sites and two walls, and is 35 Å long. Its vectors are held at the clean cell's, midway through a step. The defect repeats every 7.3 Å along the wall, one to 53 Å², and every energy is for that area. A uniform background balances its charge, with no correction. Its images make a charged sheet, whose field can attract a wall that is more polarisable than a domain. One wall was put at 4 places, 5.1 Å apart. At each, the defect began on its own site, wherever the switching had carried that, and its diffusion wasn't searched. Deep in a domain the defect lies 11.4 Å or more from either wall. Each time DFT relaxed it, the learned potential PET-MAD then relaxed 11 shaken copies, and DFT tried the lowest other forms that it found, and those from the wall's other places, if any. PET-MAD also relaxed up to 12 starts each time with one nearby oxygen moved by about 1 Å. DFT tried up to three low forms from those, and any like forms from the other places, short of a hop, which lowered none of the structures. A wall's stated distance leaves out any slide or lean of under a fifth of a step. At its lowest place, the host's moves and any empty site count from a clean cell whose wall lies only about there, which can shift them by 0.1 Å or more. A climbing elastic band joins each place to the next. It began on the clean wall's path, and on another too where PET-MAD found a lower one from other orders of the moving rows. The values in r²SCAN, PBEsol, LDA and HSE06 are single points on the main method's structures, stretched to each one's own lattice, which tend to agree better than separate relaxations would. Our DFT code's energies are on a shifted 2×2×1 k-mesh, at a cutoff of 540 eV (510 in HSE06). Its search for lower electronic states was on for each of those points, which were closed shells, without spin.", "numerical_checks": "For 55 cases in AlN, GaN and ZnO, a cell of 1.5 or 2 times the area, with longer columns, changed 54 bindings by 0.012 eV on average (7% of their mean size, and 0.15 eV at most, though some under 0.04 eV rose by half or more), and one by 0.22 eV, or 46% (GaN's N vacancy with a charge of +3, which took another form in the wider cell). But the barrier through the defect, less the clean wall's, fell in 46 of the 47 that have one, on average by about 100% of its mean size, and in nine enough to change its sign. For three defects in PbTiO₃, at 2.25 times the area, those two changes were 27% and 87%. For six at HfO₂'s Pbca wall, at twice the area, they were 7% and 104%, and for a charged vacancy the second changed sign. At another of HfO₂'s (010) walls three bindings fell by 8 to 38%, most for a charged vacancy that had held the wall partway through a step. So barriers, and such bindings, hold only for the cell that is named. Other walls of fluorites, and the niobates, hadn't been compared so. In 16 cases VASP's bindings on the same structures differed by 4% on average. Three times as many shaken copies changed none of 15 defects in AlN, HfO₂ and PbTiO₃ by over 1 meV, but shakes can miss a lower form altogether. Only fluorites can have had such starts, and the method says if they did. ", "series": ["The 180° wall on (010), with the tetragonal pattern reversed and the polar layers in register, which is locally Pbca, moving so that the threefold oxygens pass through the cations' plane, into the next tetrahedron along c, in HfO₂, a bulk crystal strained across its polar axis, by +1% in both directions, with c relaxed, as in a film, with a defect at (0, 0, 0) of the non-polar parent's cell, in a supercell of 168 sites, changing the defect", "The 180° wall on (010), with the tetragonal pattern reversed and the polar layers in register, which is locally Pbca, moving so that the threefold oxygens pass through the cations' plane, into the next tetrahedron along c, in HfO₂, with La in place of Hf, with a charge of −1, at (0, 0, 0) of the non-polar parent's cell, changing the biaxial strain"], "lab_check": "No measured wall energy, barrier or binding energy was found for HfO₂ or ZrO₂, so these values are unchecked. Of the first twelve 180° walls calculated in Hf₀.₅Zr₀.₅O₂, the main method's lowest is the one that is locally Pbca, which is the one that has been imaged (PMC8814215). That is a weak test, since earlier calculations agree. A preprint's line scans find more La at two of HfO₂'s walls than in the domains (arXiv:2603.15041), and our mark, set beforehand, was that La paired with a vacancy binds by over 0.05 eV at more than half of the walls. It does so at four of the six that were calculated, one of them by only 0.07 eV, and the other two give no binding, since the vacancy hops. That too is weak, as it tests only a sign, and our rule for telling a hop was settled after those runs.", "frame": "The wall lies in the xy plane, with the domain A above it and B below, and a step moves it upwards, so that B grows. From the non-polar parent, A's cations are shifted against its anions towards +x, and B's towards −x, and at a 90° wall both towards +z as well. A row is a line of atoms along x.", "meanings": "The binding energy is how far the lowest of the wall's places lies below the defect deep in the domain that it prefers. It's about zero or negative for a defect that repels the wall. The highest climb is the largest rise from any place to a later one as the wall passes, where steps beyond those calculated are taken to have the clean barrier.", "binding_energy_eV": {"r²SCAN+rVV10": 0.09, "r²SCAN": 0.094, "PBEsol": 0.08, "LDA": 0.076, "HSE06": 0.09}, "energy_deep_in_B_less_that_deep_in_A_eV": {"r²SCAN+rVV10": 0.0, "r²SCAN": 0.0, "PBEsol": 0.0, "LDA": 0.0, "HSE06": 0.0}, "clean_wall's_barrier_eV": {"r²SCAN+rVV10": 0.86, "r²SCAN": 0.898, "PBEsol": 0.836, "LDA": 0.855, "HSE06": 0.973}, "barrier_of_the_step_through_the_defect_upwards_and_downwards_eV": {"r²SCAN+rVV10": [0.916, 0.834], "r²SCAN": [0.967, 0.899], "PBEsol": [0.888, 0.816], "LDA": [0.881, 0.796], "HSE06": [1.032, 0.978]}, "highest_climb_to_pass_the_defect_upwards_and_downwards_eV": {"r²SCAN+rVV10": [1.055, 0.965], "r²SCAN": [1.084, 0.992], "PBEsol": [1.017, 0.937], "LDA": [1.047, 0.971], "HSE06": [1.148, 1.064]}, "agreement": "The methods agree on the sign of the defect's binding energy to the wall, and span 19% of the largest value. The methods disagree on the sign of the barrier of the step through the defect, as the mean of its two directions, less the clean wall's, and span 149% of the largest value. The methods agree on the sign of the highest climb to pass the defect, in the harder direction, less the clean wall's barrier, and span 10% of the largest value.", "as_the_wall_passes": {"states": ["defect deep in A", "wall 8.9 Å below the defect", "top of band 1", "wall 3.8 Å below the defect", "top of band 2", "wall 1.3 Å above the defect", "top of band 3", "wall 6.3 Å above the defect", "defect deep in B"], "energies_eV": {"r²SCAN+rVV10": [0.0, -0.009, 0.743, -0.09, 0.826, -0.008, 0.965, 0.009, 0.0], "r²SCAN": [0.0, -0.011, 0.78, -0.094, 0.873, -0.026, 0.991, 0.009, 0.0], "PBEsol": [0.0, -0.008, 0.734, -0.08, 0.808, -0.008, 0.937, 0.009, 0.0], "LDA": [0.0, -0.006, 0.754, -0.076, 0.806, 0.009, 0.971, 0.009, 0.0], "HSE06": [0.0, -0.011, 0.861, -0.091, 0.941, -0.038, 1.058, 0.008, 0.0]}}, "in_r²SCAN+rVV10": {"clean_wall_energy_mJ_per_m2": -17, "single_domain": {"lattice_Å": {"a": 5.284, "b": 5.068, "c": 5.013}, "tensile_stress_GPa": {"a": 4.7, "b": 4.8, "c": 0.0}, "change_of_polarisation_as_the_wall_passes_by_Berry_phases_µC_per_cm2": 138.1}, "deep_in_A": {"La in place of Hf": {"distances_to_the_nearest_counter_ions_Å": [2.24, 2.32, 2.4, 2.4, 2.42, 2.45, 2.48, 3.02], "Bader_charge": 2.14}, "furthest_move_of_a_host_atom": "O, by 0.34 Å"}, "deep_in_B": {"La in place of Hf": {"distances_to_the_nearest_counter_ions_Å": [2.23, 2.32, 2.4, 2.4, 2.42, 2.45, 2.48, 3.02], "Bader_charge": 2.14}, "furthest_move_of_a_host_atom": "O, by 0.34 Å"}, "at_the_lowest_of_the_wall's_places": {"La in place of Hf": {"distances_to_the_nearest_counter_ions_Å": [2.25, 2.32, 2.39, 2.41, 2.42, 2.45, 2.48, 3.06], "Bader_charge": 2.14}, "furthest_move_of_a_host_atom": "O, by 0.37 Å"}}, "from_the_last_filled_level_to_the_first_empty_one_on_the_k-mesh_deep_in_A_deep_in_B_and_at_the_lowest_place_eV": {"about": "The charged sheet bends the bands across this cell, which can narrow these by 1 eV or more, and in a squat cell its images can widen them. So they're neither the crystal's gap nor a lone defect's level.", "r²SCAN+rVV10": [4.6, 4.6, 4.63], "HSE06": [5.68, 5.68, 5.72], "with_the_walls_and_no_defect": {"r²SCAN+rVV10": 5.08, "HSE06": 6.22}}, "structure_in_r²SCAN+rVV10": {"about": "The atoms within 3.9 Å of the defect at the lowest of the wall's places, in Å from it.", "atoms": ["La 0.000 0.000 0.000", "O 0.720 -0.717 -2.004", "O -1.347 -1.426 1.238", "O 0.745 2.067 -0.952", "O -2.125 0.682 -0.913", "O 1.312 -1.590 1.272", "O 1.317 1.292 1.614", "O -1.332 1.396 1.560", "O -1.765 -1.921 -1.597", "O 3.106 0.623 -0.890", "O 0.552 -3.249 -0.833", "Hf 2.511 2.414 0.126", "Hf -2.533 2.405 0.125", "Hf 2.503 -0.239 2.488", "Hf -2.537 -0.233 2.486", "Hf -0.035 -2.585 2.512", "O 0.670 -0.756 3.505", "Hf -2.519 -0.239 -2.642", "Hf 0.036 -2.520 -2.677", "Hf -0.002 2.752 2.454", "Hf 2.581 -0.257 -2.663", "Hf 2.480 -2.878 0.125", "Hf -2.502 -2.869 0.126", "Hf 0.024 2.778 -2.647"]}, "run_times": ["r²SCAN+rVV10 relaxation of the unit cell in our DFT code, with starts or steps proposed by the learned potential PET-MAD, and its Berry phases, 2 runs (12 atoms): 72 to 73 s each on 8 vCPUs (AMD EPYC).", "r²SCAN+rVV10 relaxations and elastic bands of a clean wall in our DFT code, with starts or steps proposed by the learned potential PET-MAD and a rough term for long-range fields (84 atoms): 1,926 s on 16 vCPUs (AMD EPYC).", "r²SCAN+rVV10 single points in our DFT code, with a search for lower electronic states, 3 runs (84 to 168 atoms): 652 to 2,487 s each on 16 vCPUs (AMD EPYC, Intel Xeon).", "r²SCAN+rVV10 relaxations and elastic bands of the clean wall in the defect's cell, in our DFT code, with starts or steps proposed by the learned potential PET-MAD (168 atoms): 4,374 s on 16 vCPUs (Intel Xeon).", "r²SCAN+rVV10 relaxations of the defect with the wall at one place, in our DFT code, with starts or steps proposed by the learned potential PET-MAD, 6 runs (168 atoms): 234 to 779 s each on 16 vCPUs (Intel Xeon).", "r²SCAN+rVV10 relaxations in our DFT code, where the defect's forms at the wall's places differed, from each other's: 8 s on 16 vCPUs (Intel Xeon).", "a search by the learned potential PET-MAD for forms of the defect with one anion moved far, and r²SCAN+rVV10 relaxations in our DFT code of any low ones, 6 runs: 108 to 164 s each on 16 vCPUs (AMD EPYC, Intel Xeon).", "r²SCAN+rVV10 elastic bands of one step of the wall, in our DFT code, with starts or steps proposed by the learned potential PET-MAD, 3 runs (168 atoms): 1,463 to 2,346 s each on 16 vCPUs (Intel Xeon).", "r²SCAN relaxation of the unit cell in our DFT code, with starts or steps proposed by the learned potential PET-MAD, and its Berry phases, 2 runs (12 atoms): 61 to 86 s each on 8 vCPUs (AMD EPYC).", "r²SCAN single points in our DFT code, with a search for lower electronic states, 2 runs (168 atoms): 1,174 to 1,691 s each on 16 vCPUs (Intel Xeon).", "PBEsol relaxation of the unit cell in our DFT code, with starts or steps proposed by the learned potential PET-MAD, and its Berry phases, 2 runs (12 atoms): 63 to 69 s each on 8 vCPUs (AMD EPYC).", "PBEsol single points in our DFT code, with a search for lower electronic states, 2 runs (168 atoms): 257 to 1,287 s each on 16 vCPUs (Intel Xeon).", "LDA relaxation of the unit cell in our DFT code, with starts or steps proposed by the learned potential PET-MAD, and its Berry phases, 2 runs (12 atoms): 55 to 124 s each on 8 vCPUs (AMD EPYC).", "LDA single points in our DFT code, with a search for lower electronic states, 2 runs (168 atoms): 244 to 383 s each on 16 vCPUs (AMD EPYC, Intel Xeon).", "HSE06 relaxation of the unit cell in our DFT code, with starts or steps proposed by the learned potential PET-MAD, 2 runs (12 atoms): 63 to 126 s each on 8 vCPUs (AMD EPYC).", "HSE06 single points in our DFT code, with a search for lower electronic states, 2 runs (168 atoms): 9,903 to 23,033 s each on 16 vCPUs (Intel Xeon)."]}